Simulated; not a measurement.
{"formula": "Sr2Cu2In", "space_group": "C2/c", "property": "relaxed structure and formation energy", "method": {"name": "r²SCAN", "program": "dft", "known_error": "On alloys and other crystals with few anions or none in our tests, it missed measured formation enthalpies by 0.05 eV per atom and volumes by 1.5% on average. Its competing phases and elements may have used any of our builds. Put on one zero, their energies agreed within 0.13 meV per atom in nine of ten, but about one magnetic run in fifty ended in another state."}, "notes": ["A learned potential took the relaxation's first steps, and DFT finished it. No distortion of lower symmetry was looked for, except any that an order of spins or orbitals brings, so the crystal may be unstable against one.", "The hull is built from a list of measured and predicted phases of these elements, in the same method. Most of those were relaxed by a learned potential and then loosely by DFT, which in a few left the potential's cell as it was.", "In our tests the cohesive energies of 22 transition metals missed by 0.4 eV per atom on average, and a compound carries its elements' errors in proportion.", "The states at the Fermi level are averaged over about 0.1 eV.", "The formation energy is relative to fcc Sr (ferromagnetic in r²SCAN, unlike the real metal; the moments lower that metal by about 8 meV per Sr atom), fcc Cu and tetragonal In."], "structure": {"cell": {"a": 10.382, "b": 6.008, "c": 8.396, "beta": 103.75}, "sites": [["Sr", "8f", 0.1477, 0.145, 0.1469], ["Cu", "8f", 0.1443, 0.3542, 0.4986], ["In", "4e", 0, 0.6318, 0.25]], "relaxed_in": "r²SCAN", "before_relaxation": {"source": "a calculated one from the Alexandria database", "space_group": "C2/c", "cell": {"a": 10.554, "b": 6.057, "c": 8.406, "beta": 103.78}, "sites": [["Sr", "8f", 0.148, 0.1447, 0.1475], ["Cu", "8f", 0.1447, 0.3529, 0.4998], ["In", "4e", 0, 0.6337, 0.25]]}}, "values": {"formation_energy_eV_per_atom": -0.215, "energy_above_hull_meV_per_atom": 54, "cohesive_energy_eV_per_atom": 2.97, "band_gap_eV": 0.0, "states_at_fermi_level_per_eV_per_atom": 0.67, "unenhanced_sommerfeld_coefficient_mJ_per_K2_per_mol_of_atoms": 1.57, "density_g_per_cm3": 5.45, "volume_Å3_per_atom": 25.43, "magnetic_order": "none", "dimensions_of_bonding": 3, "is_polar": false, "nearest_neighbours_Å": {"Cu–Cu": 2.52, "Cu–In": 2.81, "Sr–Cu": 3.22}, "neighbours": {"Sr": "6 Cu at 3.22 to 3.25 Å, 4 In at 3.51 to 3.64 Å and 5 Sr (1 at 3.83, 2 at 3.85 and 2 at 3.86 Å)", "Cu": "1 Cu at 2.52 Å, 2 In at 2.81 and 2.87 Å and 6 Sr at 3.22 to 3.25 Å", "In": "4 Cu (2 at 2.81 and 2 at 2.87 Å) and 8 Sr at 3.51 to 3.64 Å [distorted icosahedron]"}, "lowest_mixture_of_other_formulas": [{"formula": "SrCu3", "space_group": "R-3m", "share_of_atoms": 0.533, "formation_energy_eV_per_atom": -0.062, "structure_is_from": "OQMD"}, {"formula": "Sr3In2", "space_group": "C2/c", "share_of_atoms": 0.333, "formation_energy_eV_per_atom": -0.484, "structure_is_by_analogy": true}, {"formula": "SrIn", "space_group": "Fdd2", "share_of_atoms": 0.133, "formation_energy_eV_per_atom": -0.564, "structure_is_from": "the Materials Project"}], "energy_above_that_mixture_meV_per_atom": 54}, "notes_on_the_results": {"notes": ["Another structure of this formula, one from Alexandria in space group Immm, lies 1 meV per atom below the crystal, which counts as a tie, and has nearly the same volume.", "No lower state came from starting with parallel spins."]}, "run_times": {"relaxation_and_ground_state": ["The learned potential PET-MAD, first guess at the structure, which DFT may not use (10 atoms): 9 s on 4 vCPUs (AMD EPYC).", "r²SCAN single point, 2 runs (10 atoms): 23 s (147 k-points, light settings) and 34 s (48 k-points, spin-polarised) on 4 vCPUs (Intel Xeon).", "r²SCAN single point, 3 runs (10 atoms): from 15 s to 25 s (both of those: 147 k-points, spin-polarised, light settings) on 16 vCPUs (Intel Xeon), summing to 62 s.", "r²SCAN relaxation (10 atoms, 144 k-points, 4 steps): 18 s on 16 vCPUs (Intel Xeon).", "r²SCAN single point with band energies (10 atoms, 192 k-points, bands at 252 k-points): 39 s on 16 vCPUs (Intel Xeon).", "Together these used 36 vCPU-minutes."]}}